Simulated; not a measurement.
{"formula": "SrScP", "space_group": "P4/nmm", "property": "relaxed structure and formation energy", "method": {"name": "r²SCAN+rVV10", "program": "dft", "known_error": "On layered crystals in our tests, it missed measured formation enthalpies by 0.08 eV per atom and volumes by 1.9% on average. Its competing phases and elements may have used any of our builds. Put on one zero, their energies agreed within 0.13 meV per atom in nine of ten, but about one magnetic run in fifty ended in another state."}, "notes": ["A learned potential took the relaxation's first steps, and DFT finished it. No distortion of lower symmetry was looked for, except any that an order of spins or orbitals brings, so the crystal may be unstable against one.", "The hull is built from a list of measured and predicted phases of these elements, in the same method. Most of those were relaxed by a learned potential and then loosely by DFT, which in a few left the potential's cell as it was.", "In our tests the cohesive energies of 22 transition metals missed by 0.4 eV per atom on average, and a compound carries its elements' errors in proportion.", "The states at the Fermi level are averaged over about 0.1 eV.", "Our list of phases has no other structure of this formula, so none was compared."], "caution": "Some of these results are doubtful; see the notes after them.", "structure": {"origin_choice": 2, "cell": {"a": 4.198, "c": 9.656}, "sites": [["Sr", "2c", 0.25, 0.25, 0.3145], ["Sc", "2a", 0.75, 0.25, 0], ["P", "2c", 0.25, 0.25, 0.8304]], "relaxed_in": "r²SCAN+rVV10", "before_relaxation": {"source": "a calculated one from the Alexandria database", "space_group": "P4/nmm", "origin_choice": 2, "cell": {"a": 4.225, "c": 9.532}, "sites": [["Sr", "2c", 0.25, 0.25, 0.3171], ["Sc", "2a", 0.75, 0.25, 0], ["P", "2c", 0.25, 0.25, 0.8284]]}}, "values": {"formation_energy_eV_per_atom": -1.058, "energy_above_hull_meV_per_atom": 104, "cohesive_energy_eV_per_atom": 4.29, "band_gap_eV": 0.0, "states_at_fermi_level_per_eV_per_atom": 0.47, "unenhanced_sommerfeld_coefficient_mJ_per_K2_per_mol_of_atoms": 1.11, "density_g_per_cm3": 3.19, "volume_Å3_per_atom": 28.36, "magnetic_order": "antiferromagnetic", "kind_of_order_is_decided_in_this_method": false, "net_moment_μB_per_formula_unit": 0.0, "dimensions_of_bonding": 2, "is_polar": false, "nearest_neighbours_Å": {"Sc–P": 2.66, "Sr–P": 3.28}, "neighbours": {"Sr": "4 P at 3.28 Å [SrP₄, all to one side, with angles of 80 and 130°]", "Sc": "4 P at 2.66 Å and 4 Sc at 2.97 Å [ScP₄ tetrahedron, angles 104 to 112°]", "P": "4 Sc at 2.66 Å and 4 Sr at 3.28 Å"}, "shortest_distances_of_other_pairs_Å": {"Sr–Sc": 3.69}, "lowest_mixture_of_other_formulas": [{"formula": "Sc3P2", "space_group": "Pnma", "share_of_atoms": 0.556, "formation_energy_eV_per_atom": -1.442, "structure_is_from": "the Materials Project"}, {"formula": "Sr5P3", "space_group": "P6_3/mcm", "share_of_atoms": 0.296, "formation_energy_eV_per_atom": -1.217, "structure_is_by_analogy": true}, {"formula": "Sr", "share_of_atoms": 0.148}], "energy_above_that_mixture_meV_per_atom": 104}, "notes_on_the_results": {"notes": ["Through its 4 P, Sr shares edges with 4 Sr and 4 Sc, and corners with 4 Sr (Sr–P–Sr 130°) and 8 Sc. Through its 4 P, Sc shares edges with 4 Sr and 4 Sc, and corners with 8 Sr and 4 Sc (Sc–P–Sc 104°).", "The strongest bonds, judged by their lengths, form layers, and the shortest contact between those is Sr–Sr at 4.65 Å.", "The formation energy is relative to fcc Sr (ferromagnetic in r²SCAN+rVV10, unlike the real metal; the moments lower that metal by about 8 meV per Sr atom), hcp Sc (ferromagnetic in r²SCAN+rVV10, unlike the real metal; the moments lower that metal by about 40 meV per Sc atom) and black P (measured enthalpies usually start from red P or else from white P, which lies higher).", "The magnetic order is undecided, since the lowest states are too close to rank with confidence. DFT often gives a metal weak moments that the real one lacks, so this one's may not be real."]}, "run_times": {"relaxation_and_ground_state": ["The learned potential PET-MAD, first guess at the structure, which DFT may not use (6 atoms): 12 s on 4 vCPUs (AMD EPYC).", "r²SCAN+rVV10 single point, 9 runs: from 6 s (6 atoms, 196 k-points, light settings) to 20 s (6 atoms, 196 k-points, spin-polarised, light settings) on 4 vCPUs (AMD EPYC), summing to 2.0 min.", "r²SCAN+rVV10 single point, 5 runs (spin-polarised, light settings): from 7 s (12 atoms, 100 k-points) to 21 s (24 atoms, 49 k-points) on 16 vCPUs (AMD EPYC), summing to 68 s.", "r²SCAN+rVV10 relaxation, 4 runs (spin-polarised, 5 steps): from 12 s (6 atoms, 256 k-points) to 24 s (12 atoms, 288 k-points) on 16 vCPUs (AMD EPYC), summing to 65 s.", "r²SCAN+rVV10 single point with band energies (12 atoms, 288 k-points, bands at 100 k-points, spin-polarised): 23 s on 16 vCPUs (AMD EPYC).", "Together these used 51 vCPU-minutes."]}}